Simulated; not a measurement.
{"formula": "YFeSbO6", "space_group": "P312", "property": "refractive index and optical absorption", "method": {"name": "r²SCAN+U by independent particles, moved to HSE06's gap, without excitons, local fields, phonons or spin–orbit coupling", "program": "dft", "known_error": "We have no test on magnets, and in our tests on 54 other crystals with direct gaps over 1.2 eV, it missed the refractive index measured below the gap by 3% on average."}, "notes": ["HSE06 can hold up moments and open a false gap in a compound that is really a metal, as many with one d electron or a mixed valence are.", "The onsets share the error of HSE06's gap. In our tests on 44 magnetic insulators of 3d metals, HSE06 missed the measured gap, mostly an edge of absorption, by 0.7 eV on average, and was usually too wide.", "Coordinates of k are in the reciprocal axes of the conventional cell.", "The remaining notes are on the crystal's structure and ground state.", "In our tests on oxides, the gap in r²SCAN with a U missed measured ones by 0.5 eV on average, and was about as often too wide as too narrow.", "r²SCAN+U can choose the wrong magnetic order, or give one to a crystal that really has none."], "caution": "Some of these results are doubtful; see the notes after them.", "values": {"refractive_index_at_long_wavelengths": 2.23, "electronic_permittivity": 4.97, "refractive_index_at_589_nm": 2.78, "refractive_index_at_589_nm_by_polarisation": {"across c": 2.93, "along c": 2.46}, "birefringence_at_long_wavelengths": 0.379, "birefringence_at_589_nm": 1.106, "abbe_number": null, "onset_of_direct_absorption_at_1_per_μm_eV": 1.88, "onset_above_band_gap_eV": 0.14, "onset_of_direct_absorption_at_10_per_μm_eV": 2.09, "direct_absorption_at_589_nm_per_μm": 13, "efficiency_of_an_ideal_solar_cell_0.5_μm_thick_by_direct_absorption_percent": 18.5}, "structure": {"cell": {"a": 5.123, "c": 4.897}, "sites": [["Y", "1a", 0, 0, 0], ["Fe", "1d", "1/3", "2/3", 0.5], ["Sb", "1f", "2/3", "1/3", 0.5], ["O", "6l", 0.0048, 0.3647, 0.279]], "relaxed_in": "r²SCAN+U (U = 2.5 eV on Fe)", "starting_structure": "a calculated one, made by putting other elements into a structure from the Materials Project or the Crystallography Open Database and relaxing it with the learned potential PET-OMat"}, "ground_state": {"method": "r²SCAN+U", "program": "dft", "energy_above_hull_meV_per_atom": 80, "magnetic_order": "ferromagnetic", "kind_of_order_is_decided_in_this_method": false}, "notes_on_the_results": {"notes": ["Every transition is moved up by 1.16 eV, which makes the least direct gap 1.88 eV, as in HSE06. The band gap in HSE06 is 1.74 eV, and without phonons nothing is absorbed between the two.", "The transition across r²SCAN+U's least direct gap, at a point near k = (0.38, 0, 0.5), is weak: its Kane energy 2|p|²/m is 0.06 eV, as a mean over polarisations (0.08 across c and 0.01 along c). The first transition at that point whose mean Kane energy is 1 eV or more lies 3.04 eV higher.", "Some polarisation reaches 1 per μm at 1.88 eV, and at 1.97 eV all of them do, a spread of 0.09 eV. By axis, it is first reached at 1.88 eV across c and 1.94 eV along c.", "Up to 9 eV, the mean ε₂, smoothed by 0.1 eV, has 5 peaks, of which the lowest in energy and the most prominent are 2.6 at 2.2 eV, 2.6 at 3.4 eV, 3.9 at 4.4 eV and 4.0 at 5.3 eV.", "Light of 589 nm lies above the direct gap, so the index there is the real part of a complex one, which we haven't tested and which can change fast with the wavelength. The mean index doesn't rise from 656 nm to 486, where it is 2.64 and 2.39, so it has no Abbe number.", "Sunlight (AM1.5G) offers 21.2 mA/cm² above the band gap of 1.74 eV, of which a film 500 nm thick on a mirror, with no reflection at its front, absorbs 14.0 by direct transitions. With only the radiative loss of a perfect absorber with that gap, a film's efficiency would be 18.5%. That is as uncertain as the absorption near the edge.", "The shift exceeds the gap that it corrects, so the strength of the absorption near the edge is uncertain. Where that absorption is strong, the index is uncertain too, even at long wavelengths. In a magnet one shift for all transitions is crude, and those within an ion's own shell, which colour many such crystals, are missing. Its magnetic order, with its orbitals, has less symmetry than the given structure, and so adds to any difference between polarisations. Domains, or warmth, would average that part out. If p, d or f levels of Sb form a band edge, spin–orbit coupling mixes them, which can brighten a weak or forbidden transition, though not one that parity forbids, and can shrink the spread between polarisations.", "The order of its spins splits polarisations that the given structure makes alike, so the spread of the onsets is unsure, and the birefringence may owe something to that order.", "The remaining notes are on the crystal's structure and ground state.", "The magnetic order is undecided, since the lowest states are too close to rank with confidence.", "A distortion to a lower symmetry strains the crystal by up to 2.8% and shifts atoms by up to 0.08 Å, which is averaged out in the structure that is given."]}, "run_times": {"this_property": ["HSE06 single point with band energies (9 atoms, 64 k-points, bands at 3 k-points, spin-polarised): 27 s on 16 vCPUs (AMD EPYC).", "r²SCAN+U single point with independent-particle optics (9 atoms, 360 k-points, 180-point k-mesh for the optics, 77 bands, k·p interpolation between the k-points, spin-polarised): 35 s on 16 vCPUs (AMD EPYC).", "r²SCAN+U single point with independent-particle optics (9 atoms, 360 k-points, 1 k-point for the optics, 22 empty bands, spin-polarised): 44 s on 16 vCPUs (AMD EPYC).", "Together these used 28 vCPU-minutes."]}}